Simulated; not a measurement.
{"formula": "Nb3S2", "space_group": "I4/mmm", "property": "one free layer's structure and bands, and the energy to peel it off the crystal", "method": {"name": "r²SCAN+rVV10", "program": "dft", "known_error": "In our tests its exfoliation energies lay within the wide scatter of measurements for three crystals and 35% under the one measurement for a fourth, and of gapless layers only graphene has been compared, whose work function it put 0.3 eV too low."}, "notes": ["The layer's values leave out spin–orbit coupling.", "The shortest contact between the crystal's layers is S–S.", "The layer was relaxed with about 14 Å of vacuum between its images, keeping its symmetry, and wasn't tested for distortions or unstable vibrations. Its cell is converged to about 0.3% by its stress, with any steps made between relaxations in fixed cells.", "The space group and the ground state are the bulk crystal's, as are the sizes of the errors in the later notes, though their warnings about the method hold for the layer too."], "caution": "The crystal's structure or ground state is in some doubt; see the notes after the results.", "structure": {"free_layer": {"layer_group_in_its_standard_setting": "p4/mmm", "cell": {"a": 3.333, "b": 3.333, "gamma": 90.0}, "columns": ["element", "x", "y", "height_Å"], "atoms": [["Nb", 0.5, 0.5, -1.618], ["Nb", 0.0, 0.0, 0.0], ["Nb", 0.5, 0.5, 1.618], ["S", 0.0, 0.0, -2.632], ["S", 0.0, 0.0, 2.632]], "relaxed_in": "r²SCAN+rVV10"}, "bulk_crystal": {"cell": {"a": 3.34, "c": 15.446}, "sites": [["Nb", "2a", 0, 0, 0], ["Nb", "4e", 0, 0, 0.393], ["S", "4e", 0, 0, 0.1693]], "relaxed_in": "r²SCAN+rVV10", "starting_structure": "a calculated one from the Alexandria database"}}, "values": {"exfoliation_energy_meV_per_Å2": 34.5, "exfoliation_energy_meV_per_atom": 77, "layer_band_gap_eV": 0.0, "layer_states_at_fermi_level_per_eV_per_atom": 0.33, "layer_work_function_eV": 4.14, "layer_magnetic_order": "none", "layer_thickness_between_outermost_nuclei_Å": 5.26, "layer_strain_when_freed_percent": -0.2, "layer_spacing_in_the_crystal_Å": 7.72, "shortest_contact_between_layers_Å": 3.43}, "ground_state": {"method": "r²SCAN+rVV10", "program": "dft", "energy_above_hull_meV_per_atom": 69, "magnetic_order": "none"}, "notes_on_the_results": {"notes": ["The remaining notes are on the crystal's structure and ground state.", "Learned potentials relaxed some other structures of this formula and put them higher, and DFT didn't calculate them, so one may still be lower."]}, "run_times": {"this_property": ["r²SCAN+rVV10 single point, 6 runs (5 atoms): from 10 s (289 k-points, cell with vacuum) to 32 s (2,601 k-points) on 4 vCPUs (AMD EPYC), summing to 1.9 min.", "r²SCAN+rVV10 single point, 3 runs (5 atoms, 2,601 k-points): 16 to 17 s each on 16 vCPUs (AMD EPYC), summing to 50 s.", "r²SCAN+rVV10 relaxation in a fixed cell, 3 runs (5 atoms, 289 k-points, cell with vacuum, 4 steps): 5 to 8 s each on 16 vCPUs (AMD EPYC), summing to 19 s.", "r²SCAN+rVV10 single point with band energies (5 atoms, 289 k-points, bands at 126 k-points, cell with vacuum): 9 s on 16 vCPUs (AMD EPYC).", "Together these used 29 vCPU-minutes."]}}